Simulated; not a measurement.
{"formula": "InGaF6", "space_group": "P-31c", "property": "refractive index and optical absorption", "method": {"name": "r²SCAN by independent particles, moved to HSE06's gap, without excitons, local fields, phonons or spin–orbit coupling", "program": "dft", "known_error": "In our tests on 54 crystals with direct gaps over 1.2 eV, it missed the refractive index measured below the gap by 3% on average, while Abbe numbers were about a quarter too high, and absorption near the edge was often only half the measured."}, "notes": ["The onsets rest on HSE06's gap, which is too narrow in such halides, and leave out excitons, which lower a real edge and so take back part of that error. In our tests on five, that gap lay from 1.5 eV under the measured edge of absorption to 0.3 above it.", "The remaining notes are on the crystal's structure and ground state.", "The gap of a halide in r²SCAN is typically 25 to 35% too narrow, by our tests."], "caution": "The crystal's structure or ground state is in some doubt; see the notes after the results.", "structure": {"cell": {"a": 4.991, "c": 9.335}, "sites": [["In", "2c", "1/3", "2/3", 0.25], ["Ga", "2b", 0, 0, 0], ["F", "12i", 0.0145, 0.3153, 0.1179]], "relaxed_in": "r²SCAN", "starting_structure": "a calculated one from the Alexandria database"}, "values": {"refractive_index_at_long_wavelengths": 1.48, "electronic_permittivity": 2.18, "refractive_index_at_589_nm": 1.49, "refractive_index_at_589_nm_by_polarisation": {"across c": 1.48, "along c": 1.49}, "birefringence_at_long_wavelengths": 0.005, "birefringence_at_589_nm": 0.005, "abbe_number": 85, "onset_of_direct_absorption_at_1_per_μm_eV": 7.15, "onset_above_band_gap_eV": 0.27, "onset_of_direct_absorption_at_10_per_μm_eV": 7.69, "direct_absorption_at_589_nm_per_μm": 0, "efficiency_of_an_ideal_solar_cell_0.5_μm_thick_by_direct_absorption_percent": 0.0}, "ground_state": {"method": "r²SCAN", "program": "dft", "energy_above_hull_meV_per_atom": 7, "magnetic_order": "none"}, "notes_on_the_results": {"notes": ["Every transition is moved up by 1.49 eV, which makes the least direct gap 7.00 eV, as in HSE06. The band gap in HSE06 is 6.89 eV, and without phonons nothing is absorbed between the two.", "The transition across r²SCAN's least direct gap, at Γ, is forbidden or nearly so: its Kane energy 2|p|²/m is under 0.01 eV. The first transition at that point whose mean Kane energy is 1 eV or more lies 0.16 eV higher.", "The polarisations' onsets lie close together: their spread, from where one reaches 1 per μm to where all do, is 0.01 eV.", "Up to 14 eV, the mean ε₂, smoothed by 0.1 eV, has peaks of 1.2 at 9.6 eV and 1.6 at 11.4 eV.", "The remaining notes are on the crystal's structure and ground state.", "The crystal lies 7 meV per atom above another structure of this formula, one from Alexandria in space group R-3."]}, "run_times": {"this_property": ["HSE06 single point with band energies (16 atoms, 32 k-points, bands at 1 k-point): 8 s on 16 vCPUs (AMD EPYC).", "r²SCAN single point with independent-particle optics (16 atoms, 108 k-points, 117 bands, k·p interpolation between the k-points): 38 s on 4 vCPUs (AMD EPYC).", "r²SCAN single point with independent-particle optics (16 atoms, 108 k-points, 1 k-point for the optics, 32 empty bands): 11 s on 4 vCPUs (AMD EPYC).", "Together these used 5.4 vCPU-minutes."]}}